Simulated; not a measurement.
{"material": "LaAlO₃/NaTaO₃ on LaAlO₃(001)", "family": "junctions of perovskite oxides", "design": {"substrate": "LaAlO3", "face": "001", "first": "LaAlO3", "second": "NaTaO3"}, "junction": "LaAlO₃/NaTaO₃ on LaAlO₃(001)", "structure": "perovskite", "substrate": "LaAlO₃", "face": "(001)", "method": {"program": "dft", "version": "0.2.0 for most permittivities and relaxations of superlattices", "settings": "PAW at 520 eV. Each layer is relaxed in r²SCAN as a strained bulk crystal. Its band edges are those of a dielectric-dependent hybrid, which is PBE0 with its share of exact exchange set once to the inverse of the layer's electronic permittivity in r²SCAN. r²SCAN adds the shifts from a finer k-mesh and from spin–orbit coupling. The potentials at the atoms of an r²SCAN superlattice line up the two layers, whose middles are held while the interfaces relax, and the barriers are the mean of its two interfaces'."}, "check_against_measurements": {"summary": "The barrier for holes was compared with five measured junctions (Schafranek et al., 2011; Treske et al., 2015; Baniecki et al., 2017; Kim et al., 2019; Hoffmann et al., 2026), which are too few for a verdict. Two of the five are photoemission values that their authors think 0.3 and 0.4 eV too small, and two more junctions were left out since laboratories disagree. Its mean error was 0.58 eV in a value, more than the measured values' mean size of 0.34 eV, and 0.43 eV in a change between two junctions, which beats predicting no change (0.73 eV) only through one of the five. Two barriers calculated as 1.1 eV were measured as 0.16 and 0.30 eV, and one calculated as −0.54 eV as 0.15 eV. HSE06, which hadn't been chosen beforehand, did better on the same five, with 0.37 eV in a value and 0.16 eV in a change. The barrier for electrons did worse than predicting no change, with a mean error of 1.2 eV on six junctions, whose values were derived from valence offsets and gaps, or from tunnelling fits that their authors call underestimates (Kim et al., 2017 and 2019; Cho et al., 2021). Alloys and the gaps are unchecked.", "properties": {"barrier for holes": {"bar": "missed, with too few cases, an error in a change of 0.43 eV, against a bar of 0.35 and 0.73 for predicting no change, and an error in a value of 0.58 eV, against a bar of 0.17", "least_change_taken_as_resolved": "0.75 eV"}}, "failed": {"barrier for electrons": "an error in a change of 0.83 eV, against a bar of 0.13 and 0.27 for predicting no change"}}, "warnings": "An alloy is one small ordered cell, the interfaces are undoped, and the atoms don't vibrate. Whether a layer could be grown, or would relax its strain, separate or take another structure, is untested. Each bulk layer keeps a centre of inversion, so a ferroelectric is calculated unpolarised. The superlattice's free planes can polarise. In five junctions with a titanate, barring their moves in the plane changed the r²SCAN line-up by up to 0.05 eV. Relaxed in the DFT code's r²SCAN, eleven alloys' lattice constants lay from 0.1% below to 0.8% above the interpolated ones, so an alloy's strains can be out by that much. Two B cations in equal amounts are in rock-salt order, whose gap may be far from a random alloy's. The layers share an AO plane at one interface and a BO₂ plane at the other, and the barriers are the mean of the two. Those planes leave no charge even where the cations' valences differ, so any electron gas is left out.", "definitions": "The barrier for electrons is the second layer's conduction edge less the first's, and that for holes is the first's valence edge less the second's. Of the four methods, the last is the result, and the only one that the check against measurements speaks of. The substrate only sets the lattice in the plane. Strain is positive under tension, against a lattice that in an alloy is interpolated linearly between calculated ones.", "barriers_from_the_first_layer_into_the_second_eV": {"r²SCAN": {"electrons": -1.477, "holes": 0.447}, "HSE06": {"electrons": -1.312, "holes": 0.37}, "dielectric-dependent hybrid": {"electrons": -1.362, "holes": 0.273}, "that hybrid with spin–orbit coupling": {"electrons": -1.487, "holes": 0.281}}, "calculated_alignment": "staggered (type II)", "layers": [{"material": "LaAlO₃", "is_an_ordered_model_of_an_alloy": false, "strains_along_the_cell_vectors_in_the_plane_percent": [0.0, 0.0], "principal_strains_in_the_plane_percent": [-0.0, -0.0], "strain_along_the_growth_percent": -0.12, "mean_bonds_A": {"Al–O": 1.902}, "mean_B_O_B_angles_degrees": {"in the plane": 171.7, "across the plane": 168.6}, "electronic_permittivity_r2scan": 4.4, "share_of_exact_exchange": 0.227, "orbitals_of_the_edges_r2scan": {"valence": {"O 2p": 0.941, "La 5d": 0.051}, "conduction": {"O 2s": 0.064, "O 2p": 0.017, "La 5d": 0.891, "La 4f": 0.027}}, "gap_eV": {"r²SCAN": 4.238, "HSE06": 5.136, "dielectric-dependent hybrid": 5.679, "that hybrid with spin–orbit coupling": 5.68}, "structure_before_relaxing_A": {"symbols": ["O", "O", "O", "O", "O", "O", "O", "O", "O", "O", "O", "O", "Al", "Al", "Al", "Al", "La", "La", "La", "La"], "cell": [[5.363, 0.0, 0.0], [0.0, 5.363, 0.0], [0.0, 0.0, 7.584]], "positions": [[1.206675, 1.474825, -0.189611], [3.888175, 1.206675, 0.189611], [1.474825, 4.156325, -0.189611], [4.156325, 3.888175, 0.189611], [0.268135, 0.0, 1.896], [2.413365, 2.6815, 1.896], [1.206675, 1.474825, 3.981611], [3.888175, 1.206675, 3.602389], [1.474825, 4.156325, 3.981611], [4.156325, 3.888175, 3.602389], [-0.268135, 0.0, 5.688], [2.949635, 2.6815, 5.688], [0.0, 0.0, 0.0], [2.6815, 2.6815, 0.0], [0.0, 0.0, 3.792], [2.6815, 2.6815, 3.792], [2.6815, 0.0, 1.896], [0.0, 2.6815, 1.896], [2.6815, 0.0, 5.688], [0.0, 2.6815, 5.688]]}, "structure_after_relaxing_A": {"symbols": ["O", "O", "O", "O", "O", "O", "O", "O", "O", "O", "O", "O", "Al", "Al", "Al", "Al", "La", "La", "La", "La"], "cell": [[5.363, 0.0, 0.0], [0.0, 5.363, 0.0], [0.0, 0.0, 7.57505]], "positions": [[1.338779, 1.342792, 7.438268], [4.020279, 1.338708, 0.136782], [1.342721, 4.024292, 7.438268], [4.024221, 4.020208, 0.136782], [0.189403, 0.000193, 1.893763], [2.492097, 2.681693, 1.893763], [1.338779, 1.342792, 3.924307], [4.020279, 1.338708, 3.650743], [1.342721, 4.024292, 3.924307], [4.024221, 4.020208, 3.650743], [5.173597, -0.000193, 5.681288], [2.870903, 2.681307, 5.681288], [0.0, -0.0, 0.0], [2.6815, 2.6815, 0.0], [0.0, -0.0, 3.787525], [2.6815, 2.6815, 3.787525], [2.685952, -0.001027, 1.893763], [-0.004452, 2.680473, 1.893763], [2.677048, 0.001027, 5.681288], [0.004452, 2.682527, 5.681288]]}}, {"material": "NaTaO₃", "is_an_ordered_model_of_an_alloy": false, "strains_along_the_cell_vectors_in_the_plane_percent": [-2.31, -2.31], "principal_strains_in_the_plane_percent": [-2.31, -2.31], "strain_along_the_growth_percent": 1.16, "mean_bonds_A": {"Ta–O": 1.97}, "mean_B_O_B_angles_degrees": {"in the plane": 150.8, "across the plane": 160.8}, "electronic_permittivity_r2scan": 4.75, "share_of_exact_exchange": 0.21, "orbitals_of_the_edges_r2scan": {"valence": {"O 2p": 0.992}, "conduction": {"O 2p": 0.014, "Ta 5d": 0.985}}, "gap_eV": {"r²SCAN": 3.209, "HSE06": 4.194, "dielectric-dependent hybrid": 4.59, "that hybrid with spin–orbit coupling": 4.474}, "structure_before_relaxing_A": {"symbols": ["O", "O", "O", "O", "O", "O", "O", "O", "O", "O", "O", "O", "Ta", "Ta", "Ta", "Ta", "Na", "Na", "Na", "Na"], "cell": [[5.363, 0.0, 0.0], [0.0, 5.363, 0.0], [0.0, 0.0, 7.874812]], "positions": [[1.206675, 1.474825, -0.196846], [3.888175, 1.206675, 0.196846], [1.474825, 4.156325, -0.196846], [4.156325, 3.888175, 0.196846], [0.268183, 0.0, 1.968703], [2.413317, 2.6815, 1.968703], [1.206675, 1.474825, 4.134252], [3.888175, 1.206675, 3.74056], [1.474825, 4.156325, 4.134252], [4.156325, 3.888175, 3.74056], [-0.268183, 0.0, 5.906109], [2.949683, 2.6815, 5.906109], [0.0, 0.0, 0.0], [2.6815, 2.6815, 0.0], [0.0, 0.0, 3.937406], [2.6815, 2.6815, 3.937406], [2.6815, 0.0, 1.968703], [0.0, 2.6815, 1.968703], [2.6815, 0.0, 5.906109], [0.0, 2.6815, 5.906109]]}, "structure_after_relaxing_A": {"symbols": ["O", "O", "O", "O", "O", "O", "O", "O", "O", "O", "O", "O", "Ta", "Ta", "Ta", "Ta", "Na", "Na", "Na", "Na"], "cell": [[5.363, 0.0, 0.0], [0.0, 5.363, 0.0], [0.0, 0.0, 7.855208]], "positions": [[1.035281, 1.644196, 7.613564], [3.716781, 1.037304, 0.241644], [1.646219, 4.325696, 7.613564], [4.327719, 3.718804, 0.241644], [0.320839, 0.08571, 1.963802], [2.360661, 2.76721, 1.963802], [1.035281, 1.644196, 4.169247], [3.716781, 1.037304, 3.68596], [1.646219, 4.325696, 4.169247], [4.327719, 3.718804, 3.68596], [5.042161, -0.08571, 5.891406], [3.002339, 2.59579, 5.891406], [0.0, 0.0, -0.0], [2.6815, 2.6815, -0.0], [0.0, -0.0, 3.927604], [2.6815, 2.6815, 3.927604], [2.672479, -0.139004, 1.963802], [0.009021, 2.542496, 1.963802], [2.690521, 0.139004, 5.891406], [-0.009021, 2.820504, 5.891406]]}}], "superlattice": {"thicknesses_A": {"LaAlO₃": 20.8, "NaTaO₃": 25.5}, "atoms_held": [1, 3, 6, 8, 11, 14, 17, 20, 23, 26, 29, 31, 34, 36, 39, 42, 45, 48, 51, 53, 56, 59, 63, 66, 70, 73, 76, 79, 82, 85, 89, 92, 95, 98, 102, 105, 108, 111, 115, 118], "structure_before_relaxing_A": {"symbols": ["O", "O", "O", "O", "O", "O", "O", "O", "O", "O", "O", "O", "O", "O", "O", "O", "O", "O", "O", "O", "O", "O", "O", "O", "O", "O", "O", "O", "O", "O", "O", "O", "O", "Al", "Al", "Al", "Al", "Al", "Al", "Al", "Al", "Al", "Al", "Al", "La", "La", "La", "La", "La", "La", "La", "La", "La", "La", "La", "O", "O", "O", "O", "O", "O", "O", "O", "O", "O", "O", "O", "O", "O", "O", "O", "O", "O", "O", "O", "O", "O", "O", "O", "O", "O", "O", "O", "O", "O", "O", "O", "O", "O", "O", "O", "O", "O", "O", "Ta", "Ta", "Ta", "Ta", "Ta", "Ta", "Ta", "Ta", "Ta", "Ta", "Ta", "Ta", "Ta", "Na", "Na", "Na", "Na", "Na", "Na", "Na", "Na", "Na", "Na", "Na", "Na", "Na"], "cell": [[5.363, 0.0, 0.0], [0.0, 5.363, 0.0], [0.0, 0.0, 46.360814]], "positions": [[1.338779, 1.342792, 46.224031], [1.338779, 1.342792, 7.438268], [1.338779, 1.342792, 15.013318], [4.020279, 1.338708, 7.711832], [4.020279, 1.338708, 15.286882], [1.342721, 4.024292, 46.224031], [1.342721, 4.024292, 7.438268], [1.342721, 4.024292, 15.013318], [4.024221, 4.020208, 7.711832], [4.024221, 4.020208, 15.286882], [0.189403, 0.000193, 1.893763], [0.189403, 0.000193, 9.468813], [0.189403, 0.000193, 17.043863], [2.492097, 2.681693, 1.893763], [2.492097, 2.681693, 9.468813], [2.492097, 2.681693, 17.043863], [1.338779, 1.342792, 3.924307], [1.338779, 1.342792, 11.499357], [1.338779, 1.342792, 19.074407], [4.020279, 1.338708, 3.650743], [4.020279, 1.338708, 11.225793], [4.020279, 1.338708, 18.800843], [1.342721, 4.024292, 3.924307], [1.342721, 4.024292, 11.499357], [1.342721, 4.024292, 19.074407], [4.024221, 4.020208, 3.650743], [4.024221, 4.020208, 11.225793], [4.024221, 4.020208, 18.800843], [5.173597, 5.362807, 5.681288], [5.173597, 5.362807, 13.256338], [2.870903, 2.681307, 5.681288], [2.870903, 2.681307, 13.256338], [2.870903, 2.681307, 20.831388], [0.0, 0.0, -0.0], [0.0, 0.0, 7.57505], [0.0, 0.0, 15.1501], [2.6815, 2.6815, 7.57505], [2.6815, 2.6815, 15.1501], [0.0, 0.0, 3.787525], [0.0, 0.0, 11.362575], [0.0, 0.0, 18.937625], [2.6815, 2.6815, 3.787525], [2.6815, 2.6815, 11.362575], [2.6815, 2.6815, 18.937625], [2.685952, 5.361973, 1.893763], [2.685952, 5.361973, 9.468813], [2.685952, 5.361973, 17.043863], [5.358548, 2.680473, 1.893763], [5.358548, 2.680473, 9.468813], [5.358548, 2.680473, 17.043863], [2.677048, 0.001027, 5.681288], [2.677048, 0.001027, 13.256338], [0.004452, 2.682527, 5.681288], [0.004452, 2.682527, 13.256338], [0.004452, 2.682527, 20.831388], [1.035281, 1.644196, 22.553546], [1.035281, 1.644196, 30.408754], [1.035281, 1.644196, 38.263962], [3.716781, 1.037304, 23.036834], [3.716781, 1.037304, 30.892042], [3.716781, 1.037304, 38.74725], [3.716781, 1.037304, 0.241644], [1.646219, 4.325696, 22.553546], [1.646219, 4.325696, 30.408754], [1.646219, 4.325696, 38.263962], [4.327719, 3.718804, 23.036834], [4.327719, 3.718804, 30.892042], [4.327719, 3.718804, 38.74725], [4.327719, 3.718804, 0.241644], [0.320839, 0.08571, 24.758992], [0.320839, 0.08571, 32.6142], [0.320839, 0.08571, 40.469408], [2.360661, 2.76721, 24.758992], [2.360661, 2.76721, 32.6142], [2.360661, 2.76721, 40.469408], [1.035281, 1.644196, 26.964437], [1.035281, 1.644196, 34.819645], [1.035281, 1.644196, 42.674853], [3.716781, 1.037304, 26.48115], [3.716781, 1.037304, 34.336358], [3.716781, 1.037304, 42.191566], [1.646219, 4.325696, 26.964437], [1.646219, 4.325696, 34.819645], [1.646219, 4.325696, 42.674853], [4.327719, 3.718804, 26.48115], [4.327719, 3.718804, 34.336358], [4.327719, 3.718804, 42.191566], [5.042161, 5.27729, 20.831388], [5.042161, 5.27729, 28.686596], [5.042161, 5.27729, 36.541804], [5.042161, 5.27729, 44.397012], [3.002339, 2.59579, 28.686596], [3.002339, 2.59579, 36.541804], [3.002339, 2.59579, 44.397012], [0.0, 0.0, 22.79519], [0.0, 0.0, 30.650398], [0.0, 0.0, 38.505606], [2.6815, 2.6815, 22.79519], [2.6815, 2.6815, 30.650398], [2.6815, 2.6815, 38.505606], [2.6815, 2.6815, 0.0], [0.0, 0.0, 26.722794], [0.0, 0.0, 34.578002], [0.0, 0.0, 42.43321], [2.6815, 2.6815, 26.722794], [2.6815, 2.6815, 34.578002], [2.6815, 2.6815, 42.43321], [2.672479, 5.223996, 24.758992], [2.672479, 5.223996, 32.6142], [2.672479, 5.223996, 40.469408], [0.009021, 2.542496, 24.758992], [0.009021, 2.542496, 32.6142], [0.009021, 2.542496, 40.469408], [2.690521, 0.139004, 20.831388], [2.690521, 0.139004, 28.686596], [2.690521, 0.139004, 36.541804], [2.690521, 0.139004, 44.397012], [5.353979, 2.820504, 28.686596], [5.353979, 2.820504, 36.541804], [5.353979, 2.820504, 44.397012]]}, "structure_after_relaxing_A": {"symbols": ["O", "O", "O", "O", "O", "O", "O", "O", "O", "O", "O", "O", "O", "O", "O", "O", "O", "O", "O", "O", "O", "O", "O", "O", "O", "O", "O", "O", "O", "O", "O", "O", "O", "Al", "Al", "Al", "Al", "Al", "Al", "Al", "Al", "Al", "Al", "Al", "La", "La", "La", "La", "La", "La", "La", "La", "La", "La", "La", "O", "O", "O", "O", "O", "O", "O", "O", "O", "O", "O", "O", "O", "O", "O", "O", "O", "O", "O", "O", "O", "O", "O", "O", "O", "O", "O", "O", "O", "O", "O", "O", "O", "O", "O", "O", "O", "O", "O", "Ta", "Ta", "Ta", "Ta", "Ta", "Ta", "Ta", "Ta", "Ta", "Ta", "Ta", "Ta", "Ta", "Na", "Na", "Na", "Na", "Na", "Na", "Na", "Na", "Na", "Na", "Na", "Na", "Na"], "cell": [[5.363, 0.0, 0.0], [0.0, 5.363, 0.0], [0.0, 0.0, 46.360814]], "positions": [[1.188022, 1.447137, 46.217508], [1.338779, 1.342792, 7.438268], [1.33504, 1.345274, 15.010573], [4.020279, 1.338708, 7.711832], [4.016229, 1.334964, 15.272595], [1.427969, 4.18391, 46.211797], [1.342721, 4.024292, 7.438268], [1.340918, 4.022839, 14.996156], [4.024221, 4.020208, 7.711832], [4.021642, 4.021731, 15.259271], [0.22528, 0.009151, 1.911521], [0.189403, 0.000193, 9.468813], [0.177191, -0.021265, 17.022], [2.463444, 2.68969, 1.929873], [2.492097, 2.681693, 9.468813], [2.509909, 2.698802, 17.022291], [1.368251, 1.313236, 3.95467], [1.338779, 1.342792, 11.499357], [1.325153, 1.354076, 18.998454], [4.042575, 1.366118, 3.662842], [4.020279, 1.338708, 11.225793], [4.057698, 1.37383, 18.766119], [1.312187, 3.990213, 3.95468], [1.342721, 4.024292, 11.499357], [1.321207, 4.000972, 19.041411], [3.991675, 4.04414, 3.662235], [4.024221, 4.020208, 11.225793], [4.03811, 4.005167, 18.801098], [5.166679, 5.363801, 5.687665], [5.173597, 5.362807, 13.256338], [2.876273, 2.682366, 5.695248], [2.870903, 2.681307, 13.256338], [2.858925, 2.592667, 20.8635], [-0.02232, 0.014013, -0.093013], [0.0, 0.0, 7.57505], [-0.003555, -0.002477, 15.140929], [2.6815, 2.6815, 7.57505], [2.685018, 2.683553, 15.141008], [0.001443, -0.004549, 3.798711], [0.0, 0.0, 11.362575], [0.005862, 0.005286, 18.904802], [2.676821, 2.678794, 3.82796], [2.6815, 2.6815, 11.362575], [2.677979, 2.674556, 18.904483], [2.668218, 5.350204, 1.936167], [2.685952, 5.361973, 9.468813], [2.688227, 5.361189, 17.072777], [5.350207, 2.661415, 1.934466], [5.358548, 2.680473, 9.468813], [5.367366, 2.682667, 16.989833], [2.678908, -0.005832, 5.702568], [2.677048, 0.001027, 13.256338], [0.003061, 2.67534, 5.702956], [0.004452, 2.682527, 13.256338], [0.001269, 2.696881, 20.573901], [0.977037, 1.694382, 22.666361], [1.035281, 1.644196, 30.408754], [1.030361, 1.649906, 38.248149], [3.701872, 1.021705, 23.058888], [3.716781, 1.037304, 30.892042], [3.709061, 1.053074, 38.749598], [3.946547, 1.236329, 0.237875], [1.65406, 4.335871, 22.563237], [1.646219, 4.325696, 30.408754], [1.639549, 4.329182, 38.246808], [4.369037, 3.666921, 22.931181], [4.327719, 3.718804, 30.892042], [4.309023, 3.726652, 38.75148], [4.135778, 3.964148, 0.231567], [0.302767, 0.035013, 24.770463], [0.320839, 0.08571, 32.6142], [0.319653, 0.097073, 40.465417], [2.397867, 2.811489, 24.771671], [2.360661, 2.76721, 32.6142], [2.314338, 2.786932, 40.436776], [1.040702, 1.643227, 26.941394], [1.035281, 1.644196, 34.819645], [1.029569, 1.666496, 42.6612], [3.719245, 1.037108, 26.480873], [3.716781, 1.037304, 34.336358], [3.714124, 1.06684, 42.166376], [1.652051, 4.328304, 26.985287], [1.646219, 4.325696, 34.819645], [1.639678, 4.336038, 42.664936], [4.342447, 3.707422, 26.512977], [4.327719, 3.718804, 34.336358], [4.301182, 3.746557, 42.169739], [5.141859, 5.389227, 20.862301], [5.038518, 5.286036, 28.687935], [5.042161, 5.27729, 36.541804], [5.060332, 5.317086, 44.408542], [3.005497, 2.585503, 28.688995], [3.002339, 2.59579, 36.541804], [3.005928, 2.620683, 44.338084], [0.004073, -0.012598, 22.800315], [0.0, 0.0, 30.650398], [-0.00061, 0.003728, 38.550002], [2.681585, 2.662165, 22.809071], [2.6815, 2.6815, 30.650398], [2.672318, 2.686135, 38.461798], [2.666029, 2.697061, -0.178059], [-0.005024, -0.000999, 26.735433], [0.0, 0.0, 34.578002], [-0.017635, 0.005466, 42.521774], [2.687268, 2.689585, 26.739627], [2.6815, 2.6815, 34.578002], [2.656051, 2.689265, 42.320145], [2.648942, 5.233786, 24.792837], [2.672479, 5.223996, 32.6142], [2.666971, 5.234535, 40.458941], [0.015166, 2.550788, 24.787191], [0.009021, 2.542496, 32.6142], [-0.020562, 2.53195, 40.464415], [2.698222, 0.010116, 20.556288], [2.690661, 0.144837, 28.701721], [2.690521, 0.139004, 36.541804], [2.662859, 0.0982, 44.414014], [5.358969, 2.818711, 28.690425], [5.353979, 2.820504, 36.541804], [5.361361, 2.798458, 44.416717]]}}, "run_times": ["r²SCAN relaxation of a strained layer in the DFT code, 4 runs (20 atoms): 16 to 67 s each on 16 vCPUs (AMD EPYC, Intel Xeon).", "r²SCAN bands and permittivity of a strained layer in the DFT code, 2 runs (20 atoms): 62 to 68 s each on 16 vCPUs (AMD EPYC).", "r²SCAN, HSE06, dielectric-dependent hybrid and spin–orbit levels of a strained layer in the DFT code, 2 runs (20 atoms): 102 to 105 s each on 16 vCPUs (AMD EPYC, Intel Xeon).", "r²SCAN relaxation of the superlattice (120 atoms): 150 s on 16 vCPUs (AMD EPYC)."]}